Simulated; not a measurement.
{"formula": "BiMgO3", "space_group": "P2_1/c", "property": "band gap under pressure", "method": {"name": "r²SCAN, from cells of slightly less and more volume with the shape and atoms relaxed, at 0 K", "program": "dft", "known_error": "In our tests of r²SCAN on nine mostly stiff crystals without moments, the gap's dE/d ln V was on average 1.0 eV from the measured one and its dE/dP 7 meV per GPa, though a soft crystal's error per GPa can be many times that."}, "notes": ["The slopes leave out spin–orbit coupling, which can change them.", "The remaining notes are on the crystal's structure and ground state.", "The gap in r²SCAN is typically 20 to 30% too narrow, by our tests.", "With spin–orbit coupling a gap in r²SCAN is usually too narrow, so it needn't be nearer the real one than the gap without."], "caution": "Some of these results are doubtful; see the notes after them.", "values": {"gap_slope_with_pressure_meV_per_GPa": 15.6, "gap_slope_with_log_volume_eV": -2.17, "least_direct_gap_slope_with_log_volume_eV": null, "hydrostatic_bulk_modulus_GPa": 139}, "structure": {"cell": {"a": 5.603, "b": 5.657, "c": 9.811, "beta": 124.61}, "sites": [["Bi", "2a", 0, 0, 0], ["Bi", "2d", 0.5, 0, 0.5], ["Mg", "4e", 0.242, 0.0213, 0.7196], ["O", "4e", 0.1278, 0.1422, 0.4613], ["O", "4e", 0.2436, 0.6895, 0.3902], ["O", "4e", 0.4135, 0.1346, 0.2716]], "relaxed_in": "r²SCAN", "starting_structure": "a guess, made by putting other elements into another crystal's structure, and relaxing or resizing it with learned potentials"}, "ground_state": {"method": "r²SCAN", "program": "dft", "energy_above_hull_meV_per_atom": 117, "band_gap_eV": 1.69, "band_gap_with_spin_orbit_eV": 1.55, "magnetic_order": "none"}, "notes_on_the_results": {"notes": ["With 2% less and more volume (steps of 0.02 in ln V), and the shape and atoms relaxed, the pressure changes by +2.89 and −2.66 GPa, which is a bulk modulus of 139 GPa. Each 1% of volume changes a by 0.35%, b by 0.25% and c by 0.36%, and the angles too.", "The r²SCAN gap changes by +43 meV when squeezed and by −44 meV when stretched, so dE/d ln V is −2.17 eV and dE/dP is 15.6 meV per GPa.", "The least direct gap changes by +25 meV when squeezed and by −47 meV when stretched. Those make no single slope. The squeezed side alone gives a dE/d ln V of −1.23 eV and the stretched side −2.37, and neither counts as a result.", "The remaining notes are on the crystal's structure and ground state.", "Another structure of this formula, one built by analogy with a form of BaBiO₃, in space group R-3, lies 18 meV per atom below the crystal."]}, "run_times": {"this_property": ["r²SCAN relaxation in a fixed cell, 9 runs (20 atoms, 150 k-points): from 17 s (4 steps) to 35 s (8 steps) on 16 vCPUs (AMD EPYC), summing to 3.7 min.", "r²SCAN single point with band energies, 3 runs (20 atoms, 36 k-points, bands at 60 k-points): 7 to 10 s each on 16 vCPUs (AMD EPYC), summing to 26 s.", "Together these used 67 vCPU-minutes."]}}